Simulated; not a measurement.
{"formula": "BaSnO3", "space_group": "Pm-3m", "property": "the elastic constants, and the bulk, shear and Young's moduli", "method": {"name": "small strains, starting from the crystal as relaxed in vdW-DF2", "program": "VASP 6.6.1", "run_in": "vdW-DF2", "as_run": ["VASP strained the relaxed crystal, in vdW-DF2."], "in_general": "The cell is strained slightly along each independent direction, its atoms are relaxed, and the elastic constants are read from the stresses, in the ground state's own method and magnetic order. The moduli are Hill's means for a dense polycrystal at 0 K. They say how a perfect crystal gives at first, and nothing of when it yields or breaks. Our DFT code, VASP or ABINIT gives the forces and stresses, and our own scripts fit the constants to them. Outside our DFT code they also relax the atoms, and they correct VASP's stress for its cutoff."}, "notes": ["VASP strained the relaxed crystal, in vdW-DF2."], "structure": {"cell": {"a": 4.255}, "sites": [["Ba", "1a", 0, 0, 0], ["Sn", "1b", 0.5, 0.5, 0.5], ["O", "3c", 0, 0.5, 0.5]], "relaxed_in": "vdW-DF2", "starting_structure": "a measured one from the Crystallography Open Database"}, "values": {"bulk_modulus_in_GPa": 117, "shear_modulus_in_GPa": 82, "Young's_modulus_in_GPa": 199}, "notes_on_the_results": {"notes": ["Elastic constants in GPa (atoms relaxed under strains of about 2%): C₁₁ = 218, C₁₂ = 65.7, C₄₄ = 85.6.", "A polycrystal, by Hill's mean: bulk modulus 117 GPa, shear modulus 81.7 GPa, Young's modulus 199 GPa, Poisson's ratio 0.22."]}, "run_times": {"this_calculation": ["The learned potential PET-OMat, finite-difference Hessian to precondition DFT's relaxation, 2 runs (5 atoms): 1 s each on 4 vCPUs (AMD EPYC).", "VASP, vdW-DF2 relaxation in a fixed cell for the elastic constants, 2 runs (5 atoms, 16×16×16 k-mesh, 1 step): 2.7 to 2.8 min each on 16 vCPUs (AMD EPYC).", "Together these used 87 vCPU-minutes."]}}